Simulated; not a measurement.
{"formula": "CoRhIr6", "space_group": "P4/mmm", "property": "altermagnetism and spin splitting", "method": {"name": "r²SCAN", "program": "dft", "known_error": "Its classing of a given order agreed with a second analysis for all 137 antiferromagnets in our tests, so it is as sure as the calculated order and structure."}, "notes": ["In the calculated order, spins are opposed in half of the Co–Co pairs at 3.81 Å and in all at 5.39 Å. The real crystal's pattern can be another.", "The values leave out spin–orbit coupling.", "The remaining notes are on the crystal's structure and ground state.", "r²SCAN puts the magnetic metals Cr, Fe and Co too low in energy beside many of their compounds, so one that has been made can seem unstable, most of all where that element is among its competing phases.", "r²SCAN can give a metal moments that are too large, or that the real one lacks, and can choose the wrong order."], "structure": {"cell": {"a": 3.812, "c": 7.602}, "sites": [["Co", "1a", 0, 0, 0], ["Rh", "1b", 0, 0, 0.5], ["Ir", "1c", 0.5, 0.5, 0], ["Ir", "1d", 0.5, 0.5, 0.5], ["Ir", "4i", 0, 0.5, 0.2476]], "relaxed_in": "r²SCAN", "starting_structure": "a calculated one from the Alexandria database"}, "values": {"is_altermagnet": false, "largest_spin_moment_within_a_sphere_μB": 2.04}, "ground_state": {"method": "r²SCAN", "program": "dft", "energy_above_hull_meV_per_atom": 27, "magnetic_order": "antiferromagnetic"}, "notes_on_the_results": {"notes": ["It isn't an altermagnet, since a translation takes one spin's atoms to the other's, which makes the two spins' bands the same at every k-point. None of the orders that were searched is one."]}}